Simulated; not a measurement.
{"material": "amorphous SiO₂/largely crystalline HfO₂ with an oxide layer of 75% Mg and 25% Y", "family": "dipole layers between amorphous silica and largely crystalline hafnia", "design": {"dopant": "Mg", "codopant": "Y", "share": 25}, "added_cations_1e14_per_cm2": {"Mg": 5.44, "Y": 1.81}, "method": "Learned potentials made this structure. NEP89 quenched the two films, and PET-MAD relaxed them, and then, with every mass set to 25 u, melted the middle of the stack at 5000 K, held it at 3200 K for 4.5 ps, cooled it to 1400 K in 9 ps and then to 100 K, and relaxed it. r²SCAN at 500 eV (PAW, Γ point, dipole correction) then relaxed it for up to 12 steps, towards 0.12 eV/Å. Atoms tagged 0 stayed where the potentials put them, and those tagged 2 moved as one body. The undoped stacks' and crystalline oxides' values were calculated beforehand in the DFT code, with the same PAW files. A threshold shift is the vacuum step of a blank, which is the same stack with a layer of HfO₂, less this stack's.", "check_against_measurements": "This method missed its check: for six elements, differences between mean shifts were 0.32 V off, where 0.25 was allowed and predicting no change gives 0.44. That supports a large change's direction, and not its size. The other quantities are unchecked. Measured with Y alone, in other stacks: −0.14 V for 0.1 nm of its oxide, and −0.22 V for 0.7 nm (Zheng et al., IEEE Transactions on Electron Devices, 2022).", "limits": "There is no silicon channel, gate metal or fixed charge, and the layer was put at the interface by hand. The potentials have no explicit long-range electrostatics. PET-MAD's energies favour large dipoles more than r²SCAN's do, so it probably exaggerates differences between layers. The slab's free faces can set its gap. The melt's height is fixed by an assumed volume for each oxide, which the added thickness mostly repeats.", "note": "This is one small glass. Its step scatters from glass to glass by 0.6 to 1.2 V, depending on the layer, so only the mean of many is a prediction. A state's shares are as the DFT code divides it among the atoms, and another division would give other shares.", "zero_of_the_shifts": "The blank only adds HfO₂ to HfO₂, which should shift nothing, yet its vacuum step lies 0.26 ± 0.05 V from that of the stack with no layer, for an unknown cause. So the zero of these shifts is unsure by about that much, and those from the blank were mostly more negative than the measured ones.", "threshold_shift_of_all_cells_V": {"mean": -0.3, "standard_error": 0.068, "cells": 128, "mean_from_the_stack_with_no_layer": -0.035}, "r2SCAN": {"vacuum_step_hafnia_less_silica_eV": -1.213, "slab_gap_eV": 4.322, "highest_filled_state_shares": {"O": 0.94, "Si": 0.0, "Hf": 0.04, "Y": 0.0, "Mg": 0.01}, "lowest_empty_state_shares": {"O": 0.41, "Si": 0.0, "Hf": 0.59, "Y": 0.0, "Mg": 0.0}, "threshold_shift_V": -0.786, "largest_force_left_eV_per_angstrom": 0.047, "dopants": {"Mg": {"effective_coordination_number": 4.41, "oxygen_bond_angstrom": 2.023, "share_of_its_oxygens_on_Si": 0.27, "share_of_its_oxygens_on_Hf": 0.82}, "Y": {"effective_coordination_number": 4.42, "oxygen_bond_angstrom": 2.223, "share_of_its_oxygens_on_Si": 0.57, "share_of_its_oxygens_on_Hf": 0.29}}, "Si_O_Si_bridges": 43, "oxygens_on_one_Si": 10, "O_O_bonds": 0}, "HSE06_on_that_structure": {"vacuum_step_hafnia_less_silica_eV": -1.306, "slab_gap_eV": 5.343}, "structure_from_the_learned_potentials": {"cell_angstrom": [10.5, 10.5, 28.0], "elements": "O O O O Si O O Si O O O Si O O Si O O Si O O O O O O O O O O Si O Si O Si O O Si O Si O O O O Si O Si O O Si O O Si Si Si O O Si O O O O O Si Si O Si Si O Si Si Si O O O O O O O O O O O Hf Hf O Hf Hf O O O O O O O O O O O O O Hf O Hf O Hf O O O Hf O O O O Hf O O O O O Hf O Hf O Hf Hf Hf Hf Hf Hf Hf Hf O O O Hf Hf O O Hf O O O Hf O Hf Y O O O Mg Mg O Mg Mg O Mg O O O Mg Y O", "tags": "10111101010011110011001101001001100010001001010101010111000000010100100111211111222121211122212122222212121112221111221211211111212212222222111211111111111111111", "positions_angstrom": [[1.351, 1.8, 9.874], [8.316, 8.392, 5.286], [4.43, 6.266, 12.206], [1.026, 10.464, 11.827], [1.331, 1.51, 11.489], [0.205, 4.959, 12.467], [6.318, 6.711, 5.108], [4.334, 2.244, 11.935], [1.421, 1.264, 5.362], [6.459, 0.316, 10.055], [6.534, 1.057, 5.787], [5.37, 5.598, 5.8], [3.839, 10.151, 9.889], [3.939, 5.198, 9.61], [6.922, 9.446, 10.73], [0.105, 2.445, 12.034], [9.181, 1.003, 5.428], [1.27, 0.757, 8.659], [7.462, 9.582, 12.201], [4.182, 3.903, 11.979], [0.269, 9.429, 5.563], [5.67, 9.144, 5.595], [7.616, 6.694, 12.214], [3.656, 7.602, 8.867], [2.613, 5.385, 7.403], [6.241, 5.09, 10.642], [7.86, 4.992, 7.964], [8.038, 2.604, 7.145], [4.687, 5.13, 11.041], [3.978, 0.631, 5.563], [2.709, 4.539, 6.018], [8.717, 6.0, 10.003], [3.913, 8.567, 10.141], [3.137, 3.019, 6.316], [5.168, 0.045, 7.86], [8.206, 8.943, 8.187], [1.157, 9.77, 9.347], [0.126, 0.5, 5.945], [1.202, 4.577, 5.426], [2.591, 0.856, 7.732], [2.765, 1.826, 12.15], [9.595, 8.329, 7.608], [6.825, 8.054, 5.869], [5.507, 8.432, 10.743], [2.78, 1.459, 6.231], [4.667, 1.996, 10.289], [8.992, 4.563, 5.624], [7.708, 5.47, 11.188], [10.44, 6.802, 5.634], [8.355, 4.103, 11.825], [10.389, 5.257, 6.107], [1.206, 9.142, 10.868], [3.793, 6.082, 8.243], [0.121, 8.06, 11.2], [9.949, 3.866, 9.857], [7.368, 5.01, 15.157], [3.939, 5.173, 5.131], [8.042, 10.459, 7.621], [7.034, 8.044, 7.498], [0.086, 0.824, 7.558], [4.993, 6.322, 7.2], [9.786, 8.22, 5.993], [7.77, 4.099, 6.614], [8.055, 8.821, 9.768], [9.235, 4.966, 8.833], [5.012, 0.637, 9.416], [6.305, 4.276, 5.956], [5.329, 0.082, 6.237], [9.954, 3.859, 11.515], [7.97, 1.132, 6.509], [10.423, 5.112, 7.741], [2.676, 8.402, 11.16], [6.958, 6.108, 16.298], [9.784, 3.531, 19.262], [5.653, 7.093, 22.838], [9.694, 7.128, 19.198], [4.365, 3.526, 19.191], [9.9, 8.75, 17.118], [4.788, 0.164, 19.061], [4.148, 5.32, 17.285], [8.416, 1.841, 21.076], [1.696, 8.838, 22.464], [4.282, 0.09, 21.365], [6.884, 3.889, 18.617], [9.53, 3.591, 21.365], [5.488, 5.386, 18.746], [5.694, 5.336, 20.882], [1.684, 6.879, 18.426], [4.672, 8.714, 17.14], [5.027, 2.352, 16.758], [8.095, 7.087, 22.89], [2.843, 0.089, 22.889], [3.167, 5.34, 21.077], [7.603, 0.676, 15.405], [0.402, 7.091, 22.836], [1.6, 3.86, 18.138], [5.653, 3.589, 22.84], [0.445, 8.837, 20.879], [2.844, 3.589, 22.892], [1.695, 5.339, 22.464], [8.094, 0.088, 22.888], [6.948, 8.838, 22.466], [7.688, 3.52, 15.777], [1.696, 1.837, 22.464], [1.886, 10.416, 19.06], [0.444, 5.34, 20.878], [9.877, 0.084, 19.058], [0.773, 8.787, 18.658], [0.776, 6.726, 14.636], [3.166, 1.84, 21.076], [8.418, 8.838, 21.075], [8.415, 5.34, 21.074], [8.396, 7.238, 17.474], [9.554, 5.302, 17.216], [4.438, 7.111, 19.313], [6.875, 6.917, 18.71], [8.094, 3.591, 22.892], [5.694, 1.831, 20.882], [4.063, 5.276, 14.095], [0.443, 1.83, 20.88], [3.266, 3.464, 17.02], [7.553, 9.356, 18.523], [6.946, 1.837, 22.466], [5.717, 8.729, 18.824], [7.707, 9.554, 14.253], [0.442, 5.381, 18.777], [0.835, 1.645, 18.652], [8.554, 3.281, 17.651], [4.281, 3.59, 21.368], [5.679, 2.013, 18.677], [2.844, 7.089, 22.89], [5.694, 8.837, 20.882], [2.422, 1.623, 17.3], [9.532, 0.09, 21.363], [6.946, 5.339, 22.466], [3.166, 8.839, 21.075], [0.403, 3.591, 22.834], [4.282, 7.091, 21.366], [5.654, 0.09, 22.838], [0.402, 0.089, 22.836], [9.931, 1.793, 17.125], [8.56, 10.468, 17.259], [5.949, 4.708, 14.347], [9.532, 7.09, 21.363], [0.312, 4.784, 14.769], [2.684, 4.134, 15.132], [7.631, 8.64, 16.158], [1.952, 8.909, 16.854], [6.234, 2.16, 14.978], [0.57, 8.476, 15.493], [9.58, 8.889, 14.195], [3.195, 7.237, 17.078], [5.891, 7.562, 12.507], [8.719, 5.491, 14.426], [5.704, 7.726, 15.761], [3.994, 6.827, 15.138], [7.515, 1.529, 18.076], [5.285, 1.847, 13.15], [3.234, 10.295, 17.558], [9.788, 7.132, 12.864], [6.049, 8.507, 14.097]]}, "structure_after_r2SCAN": {"cell_angstrom": [10.5, 10.5, 28.0], "elements": "O O O O Si O O Si O O O Si O O Si O O Si O O O O O O O O O O Si O Si O Si O O Si O Si O O O O Si O Si O O Si O O Si Si Si O O Si O O O O O Si Si O Si Si O Si Si Si O O O O O O O O O O O Hf Hf O Hf Hf O O O O O O O O O O O O O Hf O Hf O Hf O O O Hf O O O O Hf O O O O O Hf O Hf O Hf Hf Hf Hf Hf Hf Hf Hf O O O Hf Hf O O Hf O O O Hf O Hf Y O O O Mg Mg O Mg Mg O Mg O O O Mg Y O", "tags": "10111101010011110011001101001001100010001001010101010111000000010100100111211111222121211122212122222212121112221111221211211111212212222222111211111111111111111", "positions_angstrom": [[1.295, 1.782, 9.88], [8.316, 8.392, 5.286], [4.248, 6.19, 12.057], [0.891, 10.386, 11.783], [1.206, 1.433, 11.478], [0.085, 4.873, 12.385], [6.318, 6.711, 5.108], [4.185, 2.167, 11.861], [1.421, 1.264, 5.362], [6.394, 0.314, 10.048], [6.534, 1.057, 5.787], [5.37, 5.598, 5.8], [3.787, 10.125, 9.856], [3.887, 5.107, 9.529], [6.86, 9.427, 10.684], [-0.037, 2.348, 12.001], [9.181, 1.003, 5.428], [1.27, 0.757, 8.659], [7.455, 9.594, 12.117], [4.0, 3.818, 11.901], [0.269, 9.429, 5.563], [5.67, 9.144, 5.595], [7.444, 6.602, 12.135], [3.615, 7.576, 8.874], [2.613, 5.385, 7.403], [6.136, 4.935, 10.594], [7.86, 4.992, 7.964], [8.038, 2.604, 7.145], [4.576, 5.016, 10.969], [3.978, 0.631, 5.563], [2.709, 4.539, 6.018], [8.668, 5.944, 10.032], [3.858, 8.553, 10.135], [3.137, 3.019, 6.316], [5.168, 0.045, 7.86], [8.206, 8.943, 8.187], [1.158, 9.752, 9.31], [0.126, 0.5, 5.945], [1.202, 4.577, 5.426], [2.591, 0.856, 7.732], [2.638, 1.73, 12.147], [9.595, 8.329, 7.608], [6.825, 8.054, 5.869], [5.458, 8.412, 10.694], [2.78, 1.459, 6.231], [4.541, 1.973, 10.223], [8.992, 4.563, 5.624], [7.589, 5.357, 11.139], [10.44, 6.802, 5.634], [8.24, 3.979, 11.736], [10.389, 5.257, 6.107], [1.146, 9.086, 10.814], [3.793, 6.082, 8.243], [0.081, 7.969, 11.082], [9.898, 3.808, 9.807], [7.113, 4.903, 14.926], [3.939, 5.173, 5.131], [8.042, 10.459, 7.621], [7.034, 8.044, 7.498], [0.086, 0.824, 7.558], [4.993, 6.322, 7.2], [9.786, 8.22, 5.993], [7.77, 4.099, 6.614], [8.018, 8.809, 9.754], [9.235, 4.966, 8.833], [4.954, 0.62, 9.395], [6.305, 4.276, 5.956], [5.329, 0.082, 6.237], [9.846, 3.763, 11.457], [7.97, 1.132, 6.509], [10.423, 5.112, 7.741], [2.628, 8.397, 11.158], [6.694, 5.988, 16.074], [9.456, 3.392, 19.019], [5.308, 6.934, 22.59], [9.38, 6.951, 18.967], [4.044, 3.371, 18.937], [9.634, 8.604, 16.931], [4.468, 0.012, 18.83], [3.881, 5.162, 17.012], [8.071, 1.683, 20.828], [1.351, 8.68, 22.217], [3.937, -0.069, 21.118], [6.572, 3.736, 18.369], [9.184, 3.433, 21.117], [5.188, 5.236, 18.5], [5.349, 5.178, 20.634], [1.379, 6.712, 18.198], [4.402, 8.598, 16.9], [4.728, 2.165, 16.542], [7.75, 6.929, 22.643], [2.498, -0.069, 22.641], [2.822, 5.181, 20.829], [7.398, 0.565, 15.257], [0.057, 6.933, 22.589], [1.304, 3.701, 17.927], [5.308, 3.43, 22.592], [0.1, 8.679, 20.632], [2.498, 3.43, 22.645], [1.35, 5.18, 22.217], [7.749, -0.07, 22.641], [6.603, 8.68, 22.218], [7.371, 3.4, 15.55], [1.351, 1.678, 22.217], [1.574, 10.288, 18.847], [0.099, 5.181, 20.631], [9.566, -0.056, 18.846], [0.5, 8.633, 18.453], [0.581, 6.615, 14.506], [2.821, 1.682, 20.828], [8.073, 8.68, 20.828], [8.07, 5.182, 20.827], [8.103, 7.092, 17.259], [9.294, 5.136, 16.955], [4.107, 6.957, 19.047], [6.56, 6.766, 18.474], [7.749, 3.432, 22.644], [5.349, 1.673, 20.635], [3.79, 5.18, 13.927], [0.098, 1.672, 20.633], [2.975, 3.299, 16.812], [7.251, 9.187, 18.307], [6.601, 1.679, 22.219], [5.412, 8.574, 18.591], [7.525, 9.452, 14.117], [0.134, 5.224, 18.546], [0.53, 1.51, 18.425], [8.244, 3.122, 17.408], [3.936, 3.432, 21.121], [5.382, 1.855, 18.453], [2.498, 6.93, 22.642], [5.349, 8.678, 20.634], [2.103, 1.474, 17.057], [9.187, -0.068, 21.116], [6.601, 5.18, 22.219], [2.821, 8.681, 20.828], [0.058, 3.433, 22.587], [3.936, 6.933, 21.118], [5.308, -0.068, 22.59], [0.057, -0.069, 22.589], [9.636, 1.651, 16.906], [8.298, 10.316, 17.094], [5.703, 4.692, 14.091], [9.187, 6.931, 21.116], [0.073, 4.684, 14.696], [2.409, 4.012, 14.946], [7.377, 8.49, 15.957], [1.698, 8.764, 16.688], [6.0, 1.987, 14.841], [0.344, 8.365, 15.324], [9.393, 8.76, 14.043], [2.933, 7.102, 16.876], [5.71, 7.428, 12.403], [8.498, 5.356, 14.25], [5.435, 7.658, 15.516], [3.739, 6.753, 14.915], [7.221, 1.377, 17.882], [5.16, 1.741, 13.034], [2.946, 10.172, 17.331], [9.652, 7.034, 12.707], [5.803, 8.516, 13.887]]}, "run_times": ["melt and quench of 2 cells with the learned potential PET-MAD, 64 runs (161 atoms): 2,203 to 5,291 s each on 4 vCPUs (AMD EPYC, Intel Xeon).", "r²SCAN relaxation, 128 runs (161 atoms): 107 to 1,640 s each on 16 vCPUs (AMD EPYC, Intel Xeon).", "HSE06 single point, 4 runs (161 atoms): 355 to 599 s each on 16 vCPUs (AMD EPYC)."]}